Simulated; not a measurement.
{"material": "amorphous SiO₂/largely crystalline HfO₂ with an oxide layer of 50% Lu and 50% P", "family": "dipole layers between amorphous silica and largely crystalline hafnia", "design": {"dopant": "P", "codopant": "Lu", "share": 50}, "added_cations_1e14_per_cm2": {"Lu": 3.63, "P": 3.63}, "method": "Learned potentials made this structure. NEP89 quenched the two films, and PET-MAD relaxed them, and then, with every mass set to 25 u, melted the middle of the stack at 5000 K, held it at 3200 K for 4.5 ps, cooled it to 1400 K in 9 ps and then to 100 K, and relaxed it. r²SCAN at 500 eV (PAW, Γ point, dipole correction) then relaxed it for up to 12 steps, towards 0.12 eV/Å. Atoms tagged 0 stayed where the potentials put them, and those tagged 2 moved as one body. The undoped stacks' and crystalline oxides' values were calculated beforehand in the DFT code, with the same PAW files. A threshold shift is the vacuum step of a blank, which is the same stack with a layer of HfO₂, less this stack's. In trials with P alone, no chain of bonds joined the silica to the hafnia in 3 of 16 cells. The shift of such a cell is that of two separate faces with the oxide between them, and not of a bonded gate stack.", "check_against_measurements": "This method missed its check: for six elements, differences between mean shifts were 0.32 V off, where 0.25 was allowed and predicting no change gives 0.44. That supports a large change's direction, and not its size. The other quantities are unchecked. No measured shift was compared for Lu. No measured shift was compared for P.", "limits": "There is no silicon channel, gate metal or fixed charge, and the layer was put at the interface by hand. The potentials have no explicit long-range electrostatics. PET-MAD's energies favour large dipoles more than r²SCAN's do, so it probably exaggerates differences between layers. The slab's free faces can set its gap. The melt's height is fixed by an assumed volume for each oxide, which the added thickness mostly repeats.", "note": "This is one small glass. Its step scatters from glass to glass by 0.6 to 1.2 V, depending on the layer, so only the mean of many is a prediction. A state's shares are as the DFT code divides it among the atoms, and another division would give other shares.", "zero_of_the_shifts": "The blank only adds HfO₂ to HfO₂, which should shift nothing, yet its vacuum step lies 0.26 ± 0.05 V from that of the stack with no layer, for an unknown cause. So the zero of these shifts is unsure by about that much, and those from the blank were mostly more negative than the measured ones.", "threshold_shift_of_all_cells_V": {"mean": -0.295, "standard_error": 0.094, "cells": 126, "mean_from_the_stack_with_no_layer": -0.034}, "r2SCAN": {"vacuum_step_hafnia_less_silica_eV": -1.283, "slab_gap_eV": 4.363, "highest_filled_state_shares": {"O": 0.91, "Si": 0.0, "Hf": 0.04, "P": 0.0, "Lu": 0.05}, "lowest_empty_state_shares": {"O": 0.39, "Si": 0.0, "Hf": 0.61, "P": 0.0, "Lu": 0.0}, "threshold_shift_V": -0.343, "largest_force_left_eV_per_angstrom": 0.1, "dopants": {"Lu": {"effective_coordination_number": 4.75, "oxygen_bond_angstrom": 2.176, "share_of_its_oxygens_on_Si": 0.2, "share_of_its_oxygens_on_Hf": 0.55}, "P": {"effective_coordination_number": 3.95, "oxygen_bond_angstrom": 1.535, "share_of_its_oxygens_on_Si": 0.25, "share_of_its_oxygens_on_Hf": 0.38}}, "Si_O_Si_bridges": 44, "oxygens_on_one_Si": 8, "O_O_bonds": 0}, "structure_from_the_learned_potentials": {"cell_angstrom": [10.5, 10.5, 30.0], "elements": "O Si O O O O O O O O O O O Si Si Si O O Si Si O O O O Si Si O Si Si O Si O Si O O O O Si O Si Si O O O Si O O O O O Si O O O O O O O Si O Si O Si O O Si Si Si Si O O O O Hf O O O Hf O O O Hf O O Hf O O Hf Hf O O Hf O O O O Hf O O O O Hf Hf O Hf O Hf Hf O Hf O O O Hf O O Hf O O Hf O O O Hf Hf O Hf O O O O Hf Hf O O Hf O O O O O Hf O O P O O O O O Lu O O O O P Lu O Lu O Lu O O O P O O P", "tags": "100110001110111100110010000011100110110001111101011010011110000111001100121121222111221122211111122121222221211212221121221121112212211221112221111111111111111111111111", "positions_angstrom": [[6.986, 8.584, 12.073], [8.002, 7.991, 6.12], [7.133, 3.147, 7.491], [8.044, 6.493, 9.547], [10.421, 2.726, 10.588], [8.863, 3.274, 5.584], [6.727, 7.056, 5.734], [1.797, 2.548, 8.57], [1.016, 7.322, 13.453], [5.106, 5.34, 12.956], [1.272, 6.542, 10.85], [3.029, 1.208, 6.656], [9.434, 0.551, 11.612], [5.857, 9.755, 11.952], [9.58, 2.188, 11.91], [0.46, 7.485, 11.936], [7.755, 9.486, 5.459], [6.931, 1.698, 5.234], [4.95, 4.705, 11.411], [3.584, 10.283, 13.771], [6.109, 5.636, 7.866], [7.339, 0.576, 7.595], [3.392, 1.293, 13.112], [2.779, 5.827, 8.472], [5.842, 5.8, 6.279], [6.678, 1.872, 8.362], [9.803, 2.257, 8.039], [6.895, 0.259, 6.036], [4.557, 8.789, 9.446], [2.185, 9.583, 14.057], [1.55, 8.234, 14.753], [10.271, 7.116, 8.252], [10.006, 3.238, 6.721], [0.493, 0.392, 9.529], [5.361, 3.147, 11.557], [5.298, 10.439, 6.038], [6.059, 5.387, 10.494], [6.672, 2.156, 11.454], [10.113, 4.796, 7.167], [2.876, 5.554, 6.872], [8.895, 7.682, 8.91], [7.006, 1.891, 9.9], [8.05, 2.789, 11.977], [5.204, 9.826, 10.489], [8.116, 7.728, 12.888], [2.54, 3.754, 13.299], [8.03, 8.326, 7.705], [3.523, 5.255, 10.905], [1.516, 6.285, 6.287], [4.586, 9.379, 12.889], [10.176, 9.996, 10.619], [4.183, 9.732, 8.204], [6.38, 0.762, 12.246], [0.881, 2.665, 6.072], [4.234, 6.1, 6.149], [9.174, 8.949, 9.883], [5.438, 5.707, 15.297], [3.33, 7.88, 10.017], [2.686, 6.374, 10.022], [3.01, 3.944, 6.679], [10.464, 6.344, 6.828], [6.355, 4.455, 5.464], [4.367, 0.51, 7.242], [9.346, 7.125, 11.99], [0.662, 9.033, 11.477], [6.467, 6.318, 9.259], [2.219, 2.569, 6.99], [7.271, 3.165, 5.879], [0.393, 1.996, 9.222], [5.732, 7.733, 9.175], [9.401, 7.14, 5.822], [5.075, 1.674, 8.144], [8.594, 9.377, 20.482], [9.257, 10.055, 24.338], [3.758, 10.142, 20.303], [9.316, 7.002, 19.061], [5.756, 8.592, 22.944], [9.471, 5.962, 20.708], [2.256, 0.815, 22.758], [2.257, 3.34, 22.946], [7.507, 0.849, 24.713], [7.645, 8.241, 19.215], [5.876, 7.065, 18.955], [1.785, 4.579, 15.882], [7.506, 7.473, 23.234], [4.005, 6.1, 24.705], [8.97, 4.23, 19.818], [4.148, 3.286, 19.267], [2.257, 10.057, 24.339], [4.008, 8.908, 24.765], [9.255, 0.809, 22.755], [5.609, 0.666, 20.639], [9.349, 1.824, 19.024], [7.435, 3.517, 17.291], [6.148, 4.208, 19.945], [7.512, 6.892, 21.031], [7.548, 2.948, 19.148], [4.007, 0.849, 24.709], [2.257, 8.59, 22.947], [8.745, 9.02, 17.639], [5.757, 6.066, 22.752], [2.209, 6.262, 20.477], [4.006, 2.224, 23.238], [9.256, 3.335, 22.949], [5.757, 4.809, 24.334], [7.504, 3.659, 24.764], [4.005, 7.476, 23.236], [0.375, 3.298, 19.406], [7.506, 8.907, 24.761], [5.87, 3.313, 16.154], [4.03, 2.061, 21.123], [0.508, 3.656, 24.764], [7.511, 1.669, 20.996], [5.758, 10.058, 24.338], [9.258, 8.586, 22.946], [0.504, 6.097, 24.714], [9.446, 0.57, 20.604], [4.014, 7.313, 21.072], [9.26, 6.059, 22.753], [2.203, 0.813, 20.594], [2.251, 6.064, 22.755], [4.007, 3.659, 24.764], [0.722, 4.789, 20.726], [8.872, 9.613, 15.742], [0.506, 7.47, 23.239], [4.492, 3.862, 17.423], [5.614, 5.981, 20.613], [0.008, 3.737, 17.285], [0.507, 8.906, 24.765], [7.506, 6.1, 24.705], [0.713, 10.211, 19.858], [2.256, 4.808, 24.337], [7.505, 2.222, 23.239], [0.522, 7.278, 21.157], [3.763, 4.917, 20.347], [0.507, 2.221, 23.238], [5.756, 3.342, 22.944], [2.273, 7.589, 18.95], [5.671, 1.874, 19.064], [0.478, 2.035, 21.133], [5.759, 0.816, 22.757], [9.257, 4.807, 24.338], [0.504, 0.847, 24.709], [2.26, 2.296, 19.183], [6.28, 5.378, 14.059], [0.42, 8.753, 15.848], [1.778, 4.854, 18.476], [6.926, 4.047, 14.339], [2.715, 7.306, 15.338], [8.746, 8.597, 14.04], [3.287, 5.416, 14.673], [2.055, 1.927, 15.065], [10.25, 2.597, 13.275], [6.161, 9.545, 19.697], [6.745, 9.63, 15.662], [5.529, 10.39, 16.183], [0.34, 8.157, 18.094], [9.423, 0.911, 15.676], [4.256, 8.539, 19.015], [0.335, 6.296, 16.99], [0.072, 2.534, 15.285], [5.97, 1.333, 16.427], [7.284, 6.427, 13.558], [4.303, 3.045, 14.75], [3.024, 2.524, 14.05], [4.84, 9.696, 17.328], [4.414, 0.042, 15.119], [1.001, 4.96, 17.135]]}, "structure_after_r2SCAN": {"cell_angstrom": [10.5, 10.5, 30.0], "elements": "O Si O O O O O O O O O O O Si Si Si O O Si Si O O O O Si Si O Si Si O Si O Si O O O O Si O Si Si O O O Si O O O O O Si O O O O O O O Si O Si O Si O O Si Si Si Si O O O O Hf O O O Hf O O O Hf O O Hf O O Hf Hf O O Hf O O O O Hf O O O O Hf Hf O Hf O Hf Hf O Hf O O O Hf O O Hf O O Hf O O O Hf Hf O Hf O O O O Hf Hf O O Hf O O O O O Hf O O P O O O O O Lu O O O O P Lu O Lu O Lu O O O P O O P", "tags": "100110001110111100110010000011100110110001111101011010011110000111001100121121222111221122211111122121222221211212221121221121112212211221112221111111111111111111111111", "positions_angstrom": [[7.132, 8.592, 12.041], [8.002, 7.991, 6.12], [7.133, 3.147, 7.491], [8.065, 6.479, 9.536], [10.48, 2.708, 10.601], [8.863, 3.274, 5.584], [6.727, 7.056, 5.734], [1.797, 2.548, 8.57], [1.123, 7.354, 13.417], [5.276, 5.342, 12.961], [1.337, 6.506, 10.846], [3.029, 1.208, 6.656], [9.506, 0.53, 11.616], [5.98, 9.739, 11.948], [9.66, 2.158, 11.926], [0.547, 7.48, 11.908], [7.755, 9.486, 5.459], [6.931, 1.698, 5.234], [5.03, 4.693, 11.43], [3.797, 10.245, 13.866], [6.109, 5.636, 7.866], [7.339, 0.576, 7.595], [3.686, 1.271, 13.236], [2.779, 5.827, 8.472], [5.842, 5.8, 6.279], [6.678, 1.872, 8.362], [9.803, 2.257, 8.039], [6.895, 0.259, 6.036], [4.588, 8.794, 9.451], [2.352, 9.591, 14.025], [1.721, 8.229, 14.694], [10.271, 7.116, 8.252], [10.006, 3.238, 6.721], [0.501, 0.38, 9.487], [5.443, 3.138, 11.589], [5.298, 10.439, 6.038], [6.111, 5.356, 10.473], [6.755, 2.153, 11.457], [10.113, 4.796, 7.167], [2.876, 5.554, 6.872], [8.895, 7.682, 8.91], [7.039, 1.898, 9.891], [8.138, 2.781, 11.973], [5.238, 9.804, 10.521], [8.254, 7.751, 12.876], [2.776, 3.701, 13.326], [8.03, 8.326, 7.705], [3.603, 5.261, 10.931], [1.516, 6.285, 6.287], [4.793, 9.346, 12.976], [10.216, 9.981, 10.594], [4.183, 9.732, 8.204], [6.495, 0.749, 12.229], [0.881, 2.665, 6.072], [4.234, 6.1, 6.149], [9.182, 8.948, 9.881], [5.626, 5.747, 15.306], [3.372, 7.869, 10.016], [2.745, 6.357, 10.027], [3.01, 3.944, 6.679], [10.464, 6.344, 6.828], [6.355, 4.455, 5.464], [4.367, 0.51, 7.242], [9.445, 7.105, 11.964], [0.732, 9.016, 11.408], [6.489, 6.314, 9.254], [2.219, 2.569, 6.99], [7.271, 3.165, 5.879], [0.401, 1.986, 9.215], [5.764, 7.735, 9.179], [9.401, 7.14, 5.822], [5.075, 1.674, 8.144], [9.03, 9.332, 20.508], [9.686, 9.97, 24.421], [4.17, 10.096, 20.391], [9.759, 6.978, 19.162], [6.185, 8.507, 23.027], [9.885, 5.899, 20.789], [2.686, 0.73, 22.841], [2.686, 3.255, 23.029], [7.936, 0.764, 24.796], [8.042, 8.16, 19.297], [6.279, 6.976, 19.032], [2.115, 4.547, 15.944], [7.935, 7.388, 23.317], [4.434, 6.014, 24.788], [9.375, 4.186, 19.862], [4.589, 3.209, 19.365], [2.686, 9.972, 24.422], [4.437, 8.822, 24.848], [9.684, 0.724, 22.838], [6.042, 0.6, 20.72], [9.763, 1.775, 19.087], [7.774, 3.412, 17.305], [6.56, 4.127, 20.023], [7.933, 6.818, 21.109], [7.962, 2.884, 19.185], [4.436, 0.764, 24.792], [2.686, 8.505, 23.03], [9.027, 8.914, 17.652], [6.186, 5.981, 22.836], [2.61, 6.207, 20.547], [4.436, 2.139, 23.321], [9.686, 3.25, 23.032], [6.186, 4.724, 24.417], [7.933, 3.574, 24.847], [4.434, 7.39, 23.319], [0.786, 3.25, 19.476], [7.935, 8.822, 24.844], [6.164, 3.299, 16.201], [4.468, 1.999, 21.206], [0.937, 3.571, 24.847], [7.937, 1.616, 21.067], [6.187, 9.973, 24.421], [9.687, 8.501, 23.029], [0.933, 6.012, 24.797], [9.863, 0.525, 20.682], [4.422, 7.242, 21.144], [9.689, 5.974, 22.836], [2.623, 0.768, 20.671], [2.68, 5.978, 22.838], [4.436, 3.574, 24.847], [1.134, 4.719, 20.806], [9.112, 9.543, 15.765], [0.935, 7.385, 23.322], [4.879, 3.846, 17.535], [6.025, 5.904, 20.69], [0.333, 3.699, 17.346], [0.936, 8.821, 24.848], [7.935, 6.015, 24.788], [1.136, 10.179, 19.921], [2.685, 4.722, 24.42], [7.934, 2.137, 23.322], [0.945, 7.204, 21.248], [4.17, 4.86, 20.392], [0.936, 2.136, 23.321], [6.186, 3.256, 23.026], [2.642, 7.534, 19.011], [6.109, 1.78, 19.123], [0.896, 1.984, 21.21], [6.188, 0.73, 22.84], [9.686, 4.722, 24.421], [0.934, 0.762, 24.792], [2.681, 2.263, 19.273], [6.452, 5.399, 14.069], [0.641, 8.716, 15.84], [2.095, 4.816, 18.524], [7.121, 4.08, 14.35], [2.898, 7.3, 15.248], [8.923, 8.605, 14.018], [3.504, 5.414, 14.647], [2.246, 1.91, 15.102], [10.346, 2.54, 13.299], [6.559, 9.431, 19.856], [6.985, 9.63, 15.651], [5.778, 10.349, 16.238], [0.707, 8.132, 18.116], [9.645, 0.852, 15.738], [4.65, 8.464, 19.13], [0.662, 6.258, 17.024], [0.239, 2.499, 15.317], [6.166, 1.318, 16.402], [7.428, 6.46, 13.563], [4.508, 3.052, 14.863], [3.26, 2.508, 14.135], [5.233, 9.675, 17.467], [4.546, -0.117, 15.285], [1.32, 4.921, 17.187]]}, "run_times": ["melt and quench of 2 cells with the learned potential PET-MAD, 64 runs (168 atoms): 2,691 to 5,800 s each on 4 vCPUs (AMD EPYC, Intel Xeon).", "r²SCAN relaxation, 128 runs (168 atoms): 142 to 1,393 s each on 16 vCPUs (AMD EPYC, Intel Xeon).", "HSE06 single point, 4 runs (168 atoms): 432 to 876 s each on 16 vCPUs (AMD EPYC, Intel Xeon)."]}